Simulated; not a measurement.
{"material": "amorphous Ga₂O₃ on Si", "family": "amorphous insulators on silicon, germanium and other cubic channels", "design": {"channel": "Si", "host": "Ga", "guest": null, "share": 0.4, "nitrogen": 0}, "what": "one periodic stack of amorphous Ga₂O₃ and Si(001), with two interfaces", "formula": "Ga54O97Si88", "method": "A stack is periodic, with two abrupt interfaces on Si(001), and has no native oxide, interlayer, hydrogen or fixed charge. The insulator has just enough extra anions to take the electrons of the faces' cut bonds. The insulator was melted and quenched between the faces by the learned potential PET-MAD, with every mass set to 25 u, under restraints that keep the channel whole, its back bonds free of anions, the anions apart and the film unpolarised. Then r²SCAN relaxed it for up to about eight steps at one k-point, with the channel's inner planes held, and lined up the two sides by the potentials at their atoms. The insulator's edges are medians over 6 cells of the glass alone, which PET-MAD quenched and r²SCAN relaxed. They are from PBE0 with 1/ε∞ of exact exchange, in one snapshot of PET-MAD's zero-point and 300 K vibrations. The channel's edges are HSE06's at r²SCAN's lattice, with the valence edge raised as spin–orbit coupling raises r²SCAN's. The code is our DFT code, but for the channel's lattice and spin–orbit shift and the glass's ε∞, which are VASP's.", "check_against_measurements": {"summary": "This method failed its check, against internal photoemission from one group on 12 channels and photoemission from seven groups on silicon. Between channels, a change in the insulator's conduction edge over the channel's valence edge was 0.68 eV off (root mean square), where 0.5 was allowed and predicting no change gives 0.70. A change of insulator was 0.69 eV off for electrons, against 0.64, and 0.87 for holes, against 0.92. Without silica, both were about twice as far off as predicting no change. Against internal photoemission, the conduction edges of insulators other than silica lay 0.5 eV too low on silicon, on average, and 0.5 eV too high on germanium. Barriers for holes were 0.7 eV too high on average, and Al₂O₃'s and HfO₂'s on silicon 0.9 to 2.3 eV too high. Nine of the alloy channels weren't compared, SiGe among them. The channel's gap, which the barrier for electrons subtracts, is unchecked, as are the density, the permittivity and the bonds.", "properties": {}}, "caveats": ["The potential feels no long-range field, and it sets where the ions near the interface end up, and so the interface's dipole. Melting eight pairs again in r²SCAN moved their mean barriers by up to 0.7 eV, and the standard errors leave that out.", "A stack has a gap if r²SCAN gives it over 0.3 eV at its one k-point. The others are averaged in, and the mean is unsound if they are the majority.", "By our own rule, a cell is partly crystallised if its cations' strongest Bragg peak is over half a perfect crystal's. Glassy ones have 0.15 to 0.4 of it, and some lie between.", "The hybrid's gaps of these glasses can miss those of real films by about 2 eV either way. Silica's is 9.9 eV against a measured 8.9 (Afanas'ev and Stesmans, 2000)."], "this_stack": {"electron_barrier_ev": null, "hole_barrier_ev": null, "r2scan_gap_at_one_k_point_ev": 0.032}, "mean_of_all_stacks": {"electron_barrier_ev": null, "hole_barrier_ev": null, "percent_with_a_gap": 0.0}, "partly_crystallised": false, "strongest_bragg_peak_of_the_cations": 0.226, "mean_atom_of_the_channel_faces": {"bonds_to_insulator_anions": 2.0, "bonds_to_insulator_cations": 0.0, "bonds_along_the_face": 0.0, "share_with_under_four_bonds": 0.0}, "largest_force_left_ev_angstrom": 0.115, "quench_ps": 14.7, "structure_from_learned_potential": {"lattice_angstrom": [[10.88, 0.0, 0.0], [0.0, 10.88, 0.0], [0.0, 0.0, 32.822]], "sites_fractional": [["Si", 0.0174, 0.0068, 0.4165], ["Si", 0.2182, 0.2228, 0.4186], ["Si", 0.9843, 0.4649, 0.4162], ["Si", 0.2682, 0.7644, 0.4171], ["Si", 0.4818, 0.9662, 0.4194], ["Si", 0.7698, 0.2679, 0.4114], ["Si", 0.5233, 0.5086, 0.4148], ["Si", 0.7163, 0.7261, 0.4118], ["Si", 0.1231, 0.3642, 0.3725], ["Si", 0.3762, 0.1215, 0.3793], ["Si", 0.1285, 0.8713, 0.3739], ["Si", 0.3731, 0.6179, 0.3757], ["Si", 0.6288, 0.3746, 0.3706], ["Si", 0.8749, 0.1159, 0.374], ["Si", 0.6143, 0.8687, 0.3711], ["Si", 0.8781, 0.6219, 0.377], ["Si", 0.9958, 0.2437, 0.3311], ["Si", 0.2522, 0.0017, 0.3332], ["Si", 0.9997, 0.7478, 0.3333], ["Si", 0.2477, 0.4966, 0.333], ["Si", 0.4967, 0.2462, 0.3335], ["Si", 0.7461, 0.9963, 0.3323], ["Si", 0.4918, 0.743, 0.3309], ["Si", 0.754, 0.503, 0.3315], ["Si", 0.125, 0.125, 0.29], ["Si", 0.375, 0.375, 0.29], ["Si", 0.125, 0.625, 0.29], ["Si", 0.375, 0.875, 0.29], ["Si", 0.625, 0.125, 0.29], ["Si", 0.875, 0.375, 0.29], ["Si", 0.625, 0.625, 0.29], ["Si", 0.875, 0.875, 0.29], ["Si", 0.0, 0.0, 0.2486], ["Si", 0.25, 0.25, 0.2486], ["Si", 0.0, 0.5, 0.2486], ["Si", 0.25, 0.75, 0.2486], ["Si", 0.5, 0.0, 0.2486], ["Si", 0.75, 0.25, 0.2486], ["Si", 0.5, 0.5, 0.2486], ["Si", 0.75, 0.75, 0.2486], ["Si", 0.125, 0.375, 0.2072], ["Si", 0.375, 0.125, 0.2072], ["Si", 0.125, 0.875, 0.2072], ["Si", 0.375, 0.625, 0.2072], ["Si", 0.625, 0.375, 0.2072], ["Si", 0.875, 0.125, 0.2072], ["Si", 0.625, 0.875, 0.2072], ["Si", 0.875, 0.625, 0.2072], ["Si", 0.0, 0.25, 0.1657], ["Si", 0.25, 0.0, 0.1657], ["Si", 0.0, 0.75, 0.1657], ["Si", 0.25, 0.5, 0.1657], ["Si", 0.5, 0.25, 0.1657], ["Si", 0.75, 0.0, 0.1657], ["Si", 0.5, 0.75, 0.1657], ["Si", 0.75, 0.5, 0.1657], ["Si", 0.125, 0.125, 0.1243], ["Si", 0.375, 0.375, 0.1243], ["Si", 0.125, 0.625, 0.1243], ["Si", 0.375, 0.875, 0.1243], ["Si", 0.625, 0.125, 0.1243], ["Si", 0.875, 0.375, 0.1243], ["Si", 0.625, 0.625, 0.1243], ["Si", 0.875, 0.875, 0.1243], ["Si", 0.0023, 0.0002, 0.0799], ["Si", 0.2531, 0.2496, 0.0836], ["Si", 0.0003, 0.5009, 0.0808], ["Si", 0.2493, 0.7513, 0.0814], ["Si", 0.5045, 0.999, 0.0819], ["Si", 0.7547, 0.2479, 0.0814], ["Si", 0.5003, 0.5017, 0.0846], ["Si", 0.7553, 0.7482, 0.0813], ["Si", 0.1339, 0.3779, 0.0418], ["Si", 0.3849, 0.1318, 0.042], ["Si", 0.1292, 0.8719, 0.0365], ["Si", 0.3849, 0.6312, 0.0425], ["Si", 0.6269, 0.3799, 0.0443], ["Si", 0.8851, 0.1353, 0.0363], ["Si", 0.6376, 0.8826, 0.0399], ["Si", 0.8793, 0.6237, 0.0363], ["Si", 0.0437, 0.2395, 0.9948], ["Si", 0.2457, 0.025, 0.0012], ["Si", 0.9802, 0.7697, 0.9917], ["Si", 0.2813, 0.485, 0.003], ["Si", 0.4906, 0.2797, 0.0003], ["Si", 0.7796, 0.9901, 0.9955], ["Si", 0.5333, 0.7345, 0.0014], ["Si", 0.726, 0.5136, 0.9987], ["O", 0.5441, 0.0009, 0.4627], ["O", 0.5609, 0.2431, 0.9585], ["O", 0.5768, 0.6088, 0.7158], ["Ga", 0.4582, 0.6657, 0.6145], ["Ga", 0.7414, 0.8612, 0.7473], ["O", 0.31, 0.2817, 0.8174], ["Ga", 0.0583, 0.5075, 0.8373], ["O", 0.3637, 0.7738, 0.7504], ["O", 0.1798, 0.4256, 0.7012], ["O", 0.4016, 0.3089, 0.6584], ["Ga", 0.2097, 0.7589, 0.8674], ["Ga", 0.4825, 0.0098, 0.7156], ["Ga", 0.2868, 0.2129, 0.6254], ["O", 0.6841, 0.3534, 0.6731], ["Ga", 0.0013, 0.3494, 0.5822], ["O", 0.9752, 0.5234, 0.5838], ["Ga", 0.417, 0.276, 0.8662], ["O", 0.1953, 0.1855, 0.7362], ["O", 0.4406, 0.1111, 0.8806], ["O", 0.8791, 0.88, 0.9869], ["O", 0.597, 0.2086, 0.6031], ["O", 0.441, 0.7964, 0.6499], ["O", 0.1835, 0.1095, 0.8898], ["O", 0.5194, 0.9091, 0.8212], ["Ga", 0.2743, 0.5126, 0.911], ["O", 0.9424, 0.6757, 0.4946], ["O", 0.0276, 0.2898, 0.5321], ["O", 0.1989, 0.5232, 0.792], ["O", 0.1984, 0.8629, 0.6059], ["O", 0.6686, 0.9459, 0.5921], ["O", 0.0735, 0.8586, 0.8701], ["O", 0.8153, 0.275, 0.8076], ["O", 0.1024, 0.7081, 0.5459], ["O", 0.0718, 0.9174, 0.672], ["O", 0.6936, 0.5042, 0.8305], ["O", 0.3185, 0.9947, 0.9602], ["Ga", 0.5529, 0.0477, 0.6137], ["O", 0.3791, 0.0612, 0.6124], ["Ga", 0.9358, 0.6166, 0.6301], ["O", 0.5936, 0.7172, 0.8731], ["O", 0.6972, 0.0124, 0.8565], ["O", 0.7265, 0.452, 0.7454], ["Ga", 0.5618, 0.2551, 0.6561], ["O", 0.8521, 0.777, 0.7164], ["O", 0.5494, 0.3895, 0.8831], ["O", 0.1672, 0.5936, 0.875], ["O", 0.3347, 0.8516, 0.891], ["Ga", 0.8337, 0.3559, 0.6454], ["Ga", 0.1273, 0.3573, 0.495], ["O", 0.9421, 0.5042, 0.7912], ["Ga", 0.1685, 0.0405, 0.7038], ["O", 0.5504, 0.2335, 0.8229], ["O", 0.6805, 0.4214, 0.5324], ["O", 0.4698, 0.5293, 0.8066], ["O", 0.7421, 0.0427, 0.951], ["Ga", 0.2314, 0.6802, 0.7711], ["Ga", 0.8218, 0.6095, 0.8143], ["O", 0.2061, 0.492, 0.52], ["Ga", 0.1323, 0.2675, 0.9039], ["O", 0.9712, 0.9487, 0.4592], ["Ga", 0.5257, 0.3859, 0.5044], ["O", 0.3096, 0.598, 0.5997], ["Ga", 0.0888, 0.0227, 0.8504], ["Ga", 0.1171, 0.6255, 0.4935], ["O", 0.4879, 0.7971, 0.9598], ["O", 0.9313, 0.7689, 0.6046], ["Ga", 0.545, 0.5547, 0.8588], ["Ga", 0.6816, 0.7968, 0.5638], ["O", 0.4331, 0.3966, 0.7441], ["O", 0.8754, 0.3658, 0.4266], ["O", 0.2268, 0.5456, 0.9619], ["Ga", 0.6805, 0.8405, 0.8455], ["Ga", 0.0842, 0.2828, 0.6941], ["Ga", 0.8046, 0.011, 0.901], ["Ga", 0.3197, 0.9192, 0.6392], ["Ga", 0.5745, 0.4962, 0.7617], ["O", 0.1138, 0.6999, 0.7303], ["O", 0.623, 0.616, 0.4262], ["O", 0.242, 0.2833, 0.463], ["O", 0.264, 0.7697, 0.8159], ["Ga", 0.3513, 0.4233, 0.6962], ["O", 0.4778, 0.4452, 0.4566], ["O", 0.0572, 0.9763, 0.7448], ["Ga", 0.9166, 0.2268, 0.8513], ["Ga", 0.8799, 0.8283, 0.481], ["O", 0.8103, 0.8418, 0.8886], ["O", 0.6282, 0.6242, 0.9881], ["O", 0.8325, 0.5302, 0.6621], ["Ga", 0.4636, 0.7373, 0.7067], ["Ga", 0.3369, 0.4272, 0.7914], ["O", 0.81, 0.8687, 0.5326], ["O", 0.9476, 0.2554, 0.7316], ["Ga", 0.3004, 0.4581, 0.5648], ["O", 0.0386, 0.2949, 0.949], ["O", 0.5799, 0.5502, 0.627], ["Ga", 0.6197, 0.5434, 0.5668], ["O", 0.0567, 0.4843, 0.4601], ["Ga", 0.5505, 0.0694, 0.8369], ["O", 0.323, 0.9691, 0.6927], ["Ga", 0.175, 0.697, 0.5946], ["Ga", 0.8241, 0.0132, 0.5628], ["Ga", 0.4647, 0.7533, 0.9087], ["O", 0.1359, 0.1222, 0.9906], ["O", 0.7459, 0.7592, 0.7991], ["O", 0.2867, 0.347, 0.8988], ["O", 0.1162, 0.115, 0.4274], ["O", 0.9453, 0.0887, 0.8843], ["Ga", 0.0051, 0.835, 0.7168], ["O", 0.2049, 0.7115, 0.4573], ["Ga", 0.9291, 0.6657, 0.5512], ["Ga", 0.0264, 0.908, 0.6182], ["O", 0.3825, 0.3805, 0.9887], ["Ga", 0.6697, 0.5301, 0.6771], ["O", 0.56, 0.0904, 0.6724], ["O", 0.0148, 0.1294, 0.812], ["O", 0.3737, 0.8657, 0.4298], ["O", 0.7539, 0.4432, 0.9562], ["Ga", 0.9509, 0.7547, 0.8945], ["O", 0.6974, 0.2203, 0.4504], ["O", 0.3443, 0.595, 0.6895], ["O", 0.5794, 0.8689, 0.7224], ["O", 0.9992, 0.3374, 0.6457], ["O", 0.9538, 0.0367, 0.5943], ["O", 0.4622, 0.4634, 0.5511], ["O", 0.7609, 0.6463, 0.5668], ["O", 0.9358, 0.6277, 0.8564], ["O", 0.7661, 0.2712, 0.8854], ["Ga", 0.9375, 0.0924, 0.7631], ["O", 0.1637, 0.1597, 0.6602], ["O", 0.4171, 0.0539, 0.765], ["O", 0.8268, 0.3082, 0.5922], ["O", 0.4121, 0.5959, 0.8949], ["Ga", 0.2748, 0.1457, 0.7835], ["O", 0.2248, 0.3294, 0.5915], ["O", 0.0402, 0.3486, 0.862], ["Ga", 0.3679, 0.8979, 0.7952], ["Ga", 0.682, 0.3294, 0.8396], ["O", 0.0979, 0.6456, 0.6446], ["O", 0.7896, 0.017, 0.7594], ["Ga", 0.1725, 0.595, 0.69], ["O", 0.7473, 0.1245, 0.5307], ["O", 0.2424, 0.0107, 0.816], ["Ga", 0.668, 0.3298, 0.9273], ["Ga", 0.32, 0.0193, 0.9065], ["O", 0.535, 0.7107, 0.5657], ["O", 0.0097, 0.7251, 0.9456], ["Ga", 0.6266, 0.1225, 0.4871], ["Ga", 0.8641, 0.3727, 0.7642], ["O", 0.5373, 0.2259, 0.5201], ["Ga", 0.6916, 0.2662, 0.5577], ["O", 0.7445, 0.8054, 0.4518]]}, "structure_after_r2scan": {"lattice_angstrom": [[10.88, 0.0, 0.0], [0.0, 10.88, 0.0], [0.0, 0.0, 32.822]], "sites_fractional": [["Si", 0.0148, 0.0076, 0.4169], ["Si", 0.2142, 0.2252, 0.4189], ["Si", 0.982, 0.468, 0.4161], ["Si", 0.2654, 0.7667, 0.4179], ["Si", 0.4793, 0.9688, 0.419], ["Si", 0.7678, 0.27, 0.4121], ["Si", 0.5217, 0.5101, 0.4158], ["Si", 0.7151, 0.7276, 0.4118], ["Si", 0.1215, 0.3667, 0.3725], ["Si", 0.3737, 0.1242, 0.3794], ["Si", 0.1262, 0.8722, 0.374], ["Si", 0.3707, 0.6186, 0.3764], ["Si", 0.6259, 0.3752, 0.3711], ["Si", 0.8724, 0.1169, 0.3744], ["Si", 0.6133, 0.871, 0.3711], ["Si", 0.8771, 0.6239, 0.3768], ["Si", 0.9953, 0.2438, 0.3317], ["Si", 0.2514, 0.0018, 0.3337], ["Si", 0.9995, 0.7481, 0.3332], ["Si", 0.2477, 0.4969, 0.333], ["Si", 0.4962, 0.2462, 0.3335], ["Si", 0.7459, 0.9965, 0.3323], ["Si", 0.4913, 0.743, 0.3317], ["Si", 0.7529, 0.5024, 0.3321], ["Si", 0.125, 0.125, 0.29], ["Si", 0.375, 0.375, 0.29], ["Si", 0.125, 0.625, 0.29], ["Si", 0.375, 0.875, 0.29], ["Si", 0.625, 0.125, 0.29], ["Si", 0.875, 0.375, 0.29], ["Si", 0.625, 0.625, 0.29], ["Si", 0.875, 0.875, 0.29], ["Si", 0.0, 0.0, 0.2486], ["Si", 0.25, 0.25, 0.2486], ["Si", 0.0, 0.5, 0.2486], ["Si", 0.25, 0.75, 0.2486], ["Si", 0.5, 0.0, 0.2486], ["Si", 0.75, 0.25, 0.2486], ["Si", 0.5, 0.5, 0.2486], ["Si", 0.75, 0.75, 0.2486], ["Si", 0.125, 0.375, 0.2072], ["Si", 0.375, 0.125, 0.2072], ["Si", 0.125, 0.875, 0.2072], ["Si", 0.375, 0.625, 0.2072], ["Si", 0.625, 0.375, 0.2072], ["Si", 0.875, 0.125, 0.2072], ["Si", 0.625, 0.875, 0.2072], ["Si", 0.875, 0.625, 0.2072], ["Si", 0.0, 0.25, 0.1657], ["Si", 0.25, 0.0, 0.1657], ["Si", 0.0, 0.75, 0.1657], ["Si", 0.25, 0.5, 0.1657], ["Si", 0.5, 0.25, 0.1657], ["Si", 0.75, 0.0, 0.1657], ["Si", 0.5, 0.75, 0.1657], ["Si", 0.75, 0.5, 0.1657], ["Si", 0.125, 0.125, 0.1243], ["Si", 0.375, 0.375, 0.1243], ["Si", 0.125, 0.625, 0.1243], ["Si", 0.375, 0.875, 0.1243], ["Si", 0.625, 0.125, 0.1243], ["Si", 0.875, 0.375, 0.1243], ["Si", 0.625, 0.625, 0.1243], ["Si", 0.875, 0.875, 0.1243], ["Si", 0.0005, 0.0004, 0.0803], ["Si", 0.2516, 0.2502, 0.0841], ["Si", 0.9979, 0.5024, 0.0813], ["Si", 0.2472, 0.7526, 0.0817], ["Si", 0.5025, 0.0003, 0.0824], ["Si", 0.752, 0.2496, 0.0817], ["Si", 0.4987, 0.5023, 0.0848], ["Si", 0.7533, 0.7486, 0.0816], ["Si", 0.129, 0.377, 0.0429], ["Si", 0.3816, 0.1319, 0.0423], ["Si", 0.125, 0.8721, 0.0364], ["Si", 0.3806, 0.6307, 0.043], ["Si", 0.6229, 0.3795, 0.0439], ["Si", 0.8805, 0.1345, 0.0372], ["Si", 0.6326, 0.8813, 0.0407], ["Si", 0.8751, 0.6235, 0.0362], ["Si", 0.0366, 0.2384, 0.9972], ["Si", 0.2397, 0.0273, 0.0028], ["Si", 0.9736, 0.771, 0.9929], ["Si", 0.2743, 0.4847, 0.0049], ["Si", 0.4821, 0.2816, 0.001], ["Si", 0.7736, 0.9887, 0.9977], ["Si", 0.5276, 0.7341, 0.0026], ["Si", 0.7197, 0.516, 0.9992], ["O", 0.5406, 0.0071, 0.4619], ["O", 0.5474, 0.2443, 0.958], ["O", 0.5598, 0.6142, 0.7196], ["Ga", 0.4493, 0.6659, 0.6188], ["Ga", 0.7205, 0.8647, 0.7498], ["O", 0.2895, 0.2847, 0.8187], ["Ga", 0.0355, 0.5082, 0.8396], ["O", 0.3437, 0.7755, 0.7531], ["O", 0.1672, 0.4268, 0.7038], ["O", 0.3873, 0.3126, 0.6591], ["Ga", 0.1877, 0.7598, 0.87], ["Ga", 0.463, 0.0144, 0.7178], ["Ga", 0.2704, 0.2152, 0.627], ["O", 0.6748, 0.3497, 0.6738], ["Ga", 0.9993, 0.3511, 0.584], ["O", 0.9653, 0.5241, 0.5859], ["Ga", 0.3963, 0.2793, 0.8678], ["O", 0.175, 0.185, 0.7377], ["O", 0.4157, 0.1139, 0.8818], ["O", 0.8738, 0.882, 0.9855], ["O", 0.588, 0.2083, 0.6045], ["O", 0.4286, 0.7994, 0.6526], ["O", 0.16, 0.1091, 0.8924], ["O", 0.4971, 0.9113, 0.8234], ["Ga", 0.2521, 0.5136, 0.9134], ["O", 0.9383, 0.6803, 0.4961], ["O", 0.0205, 0.2978, 0.5325], ["O", 0.1751, 0.5253, 0.7942], ["O", 0.1837, 0.8662, 0.6089], ["O", 0.6593, 0.9478, 0.5929], ["O", 0.0503, 0.8587, 0.8713], ["O", 0.7927, 0.279, 0.8081], ["O", 0.0966, 0.7066, 0.5483], ["O", 0.048, 0.9194, 0.6741], ["O", 0.6668, 0.5082, 0.8278], ["O", 0.3129, 0.9963, 0.9615], ["Ga", 0.5408, 0.0476, 0.6154], ["O", 0.3659, 0.0652, 0.6133], ["Ga", 0.9228, 0.6186, 0.6319], ["O", 0.5703, 0.7184, 0.8747], ["O", 0.6721, 0.0118, 0.861], ["O", 0.7062, 0.4558, 0.7441], ["Ga", 0.5479, 0.2566, 0.6573], ["O", 0.8308, 0.7798, 0.7187], ["O", 0.5305, 0.3936, 0.8836], ["O", 0.1453, 0.5942, 0.8771], ["O", 0.3124, 0.852, 0.8935], ["Ga", 0.8227, 0.3582, 0.6458], ["Ga", 0.1212, 0.3626, 0.4952], ["O", 0.9187, 0.5055, 0.7929], ["Ga", 0.1496, 0.0397, 0.705], ["O", 0.5296, 0.2337, 0.825], ["O", 0.6695, 0.4248, 0.5361], ["O", 0.4421, 0.5357, 0.8088], ["O", 0.7277, 0.0434, 0.9541], ["Ga", 0.2111, 0.6824, 0.7738], ["Ga", 0.8011, 0.6133, 0.8157], ["O", 0.2008, 0.4961, 0.5204], ["Ga", 0.1114, 0.2684, 0.906], ["O", 0.9679, 0.9497, 0.4594], ["Ga", 0.5171, 0.3914, 0.5069], ["O", 0.3003, 0.602, 0.6016], ["Ga", 0.0657, 0.0238, 0.8526], ["Ga", 0.113, 0.6312, 0.4949], ["O", 0.4767, 0.7981, 0.9616], ["O", 0.9213, 0.7698, 0.6054], ["Ga", 0.5203, 0.5579, 0.8602], ["Ga", 0.6736, 0.7969, 0.5655], ["O", 0.417, 0.4011, 0.7463], ["O", 0.8739, 0.3684, 0.4262], ["O", 0.2121, 0.5463, 0.9648], ["Ga", 0.6586, 0.8415, 0.8482], ["Ga", 0.0703, 0.2844, 0.6967], ["Ga", 0.7847, 0.0087, 0.904], ["Ga", 0.3097, 0.9229, 0.6404], ["Ga", 0.5556, 0.5038, 0.7656], ["O", 0.0941, 0.7023, 0.7326], ["O", 0.6228, 0.6169, 0.4258], ["O", 0.2353, 0.2872, 0.4631], ["O", 0.2402, 0.7729, 0.8183], ["Ga", 0.3395, 0.4277, 0.6974], ["O", 0.4761, 0.4506, 0.4582], ["O", 0.0378, 0.9778, 0.7465], ["Ga", 0.894, 0.229, 0.8524], ["Ga", 0.8742, 0.8322, 0.4823], ["O", 0.7899, 0.8402, 0.8908], ["O", 0.6225, 0.6261, 0.9875], ["O", 0.8192, 0.5308, 0.6631], ["Ga", 0.4464, 0.7405, 0.7098], ["Ga", 0.3139, 0.4297, 0.7922], ["O", 0.7979, 0.8716, 0.5327], ["O", 0.9304, 0.2567, 0.7336], ["Ga", 0.2883, 0.463, 0.567], ["O", 0.0213, 0.2957, 0.9515], ["O", 0.5715, 0.5511, 0.6315], ["Ga", 0.6101, 0.5443, 0.5717], ["O", 0.0527, 0.4902, 0.46], ["Ga", 0.5285, 0.0706, 0.84], ["O", 0.3051, 0.9712, 0.6941], ["Ga", 0.1645, 0.6999, 0.598], ["Ga", 0.8106, 0.015, 0.5637], ["Ga", 0.4427, 0.7539, 0.9114], ["O", 0.133, 0.1257, 0.9897], ["O", 0.7262, 0.7638, 0.8013], ["O", 0.2652, 0.3488, 0.9], ["O", 0.1143, 0.1154, 0.427], ["O", 0.921, 0.0887, 0.8848], ["Ga", 0.9846, 0.8362, 0.7192], ["O", 0.2013, 0.7179, 0.4587], ["Ga", 0.922, 0.664, 0.5526], ["Ga", 0.0127, 0.9108, 0.6197], ["O", 0.3738, 0.3811, 0.9886], ["Ga", 0.6612, 0.5249, 0.6846], ["O", 0.543, 0.092, 0.6742], ["O", 0.9943, 0.1319, 0.8137], ["O", 0.3719, 0.8676, 0.4293], ["O", 0.7457, 0.4461, 0.9561], ["Ga", 0.9308, 0.7539, 0.8971], ["O", 0.6968, 0.2254, 0.4517], ["O", 0.3282, 0.5995, 0.6913], ["O", 0.5597, 0.8738, 0.7257], ["O", 0.9877, 0.3394, 0.6483], ["O", 0.9415, 0.0376, 0.5948], ["O", 0.4504, 0.4626, 0.5539], ["O", 0.7533, 0.6471, 0.568], ["O", 0.9125, 0.6275, 0.8585], ["O", 0.7478, 0.2778, 0.8855], ["Ga", 0.9197, 0.0953, 0.7645], ["O", 0.1484, 0.1604, 0.6618], ["O", 0.3935, 0.0557, 0.767], ["O", 0.8219, 0.3069, 0.5929], ["O", 0.3892, 0.5976, 0.8971], ["Ga", 0.2524, 0.1478, 0.7857], ["O", 0.2053, 0.3364, 0.5939], ["O", 0.0188, 0.349, 0.8638], ["Ga", 0.3456, 0.9002, 0.7976], ["Ga", 0.6593, 0.3329, 0.8405], ["O", 0.085, 0.6457, 0.6469], ["O", 0.7721, 0.0192, 0.7621], ["Ga", 0.156, 0.5962, 0.6932], ["O", 0.7389, 0.1282, 0.5312], ["O", 0.2193, 0.0132, 0.8182], ["Ga", 0.6553, 0.334, 0.9288], ["Ga", 0.2983, 0.0209, 0.9085], ["O", 0.5279, 0.7092, 0.5697], ["O", 0.0006, 0.7234, 0.9464], ["Ga", 0.62, 0.1285, 0.4875], ["Ga", 0.8434, 0.3747, 0.7646], ["O", 0.5294, 0.2301, 0.5203], ["Ga", 0.6839, 0.2678, 0.5595], ["O", 0.7424, 0.807, 0.4516]]}, "definitions": "The barrier for holes is the channel's valence edge less the insulator's, and that for electrons is the insulator's conduction edge less the channel's. By our own rule, the glass's valence edge passes over one filled level for every 20 anions, which in oxides usually puts it 0.2 to 0.7 eV under the highest, and with nitrogen can put it further. Its conduction edge passes over up to as many empty levels that are spread over fewer than ten atoms.", "notes_on_the_results": {"why_null": "Most of this design's stacks have no gap, so charge can cross their interfaces and pin the line-up. The mean barriers are left null, as are those of each stack with no gap."}, "run_times": ["r²SCAN and HSE06 on the channel's crystal in our DFT code (8 atoms): 26 s on 16 vCPUs (Intel Xeon).", "melt, quench and vibrations of the glass with PET-MAD, 6 runs (125 atoms): 2,142 to 2,286 s each on 4 vCPUs (AMD EPYC).", "r²SCAN relaxation of the glass in our DFT code, 6 runs (125 atoms): 135 to 645 s each on 16 vCPUs (AMD EPYC, Intel Xeon).", "levels of the glass in our DFT code, once with HSE06 and twice with dielectric-dependent PBE0, 6 runs (125 atoms): 434 to 827 s each on 16 vCPUs (AMD EPYC).", "melt and quench of the insulator on the channel with PET-MAD, 10 runs (239 atoms): 600 to 1,430 s each on 16 vCPUs (AMD EPYC, Intel Xeon).", "r²SCAN relaxation of the stack in our DFT code, 10 runs (239 atoms): 125 to 309 s each on 16 vCPUs (AMD EPYC, Intel Xeon)."]}